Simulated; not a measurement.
{"formula": "ErCrO4(OH)", "space_group": "P2_1/c", "property": "refractive index and optical absorption", "method": {"name": "r²SCAN by independent particles, moved to HSE06's gap, without excitons, local fields, phonons or spin–orbit coupling", "program": "our DFT code", "known_error": "We have no test with 4f electrons held in the core, and in our tests on 54 other crystals with direct gaps over 1.2 eV, it missed the refractive index measured below the gap by 3% on average."}, "notes": ["The 4f electrons of Er are held in the core, so every transition from or to them is missing, and the real crystal can absorb light below these onsets.", "The chromate ion also absorbs light below this gap, by an excitation within the ion, so the gap is no edge of absorption. The onsets and the Abbe number are then too high, and the index too low.", "The onsets share the error of HSE06's gap. We have no test on chromates, and in our tests on 35 oxides of other early transition metals with wide gaps, HSE06 lay 1.0 eV above the measured edge of absorption on average.", "The remaining notes are on the crystal's structure and ground state.", "Er is calculated as trivalent, with its 4f electrons held in the core, so their moment and levels are left out. Its PAW file is pslibrary's, regenerated with an added f projector that was set by agreement with VASP.", "The gap in r²SCAN is usually too narrow, but the 4f levels that are left out, above all Pr's and Tb's, can really lie inside a wide gap, and make the real one narrower still."], "values": {"refractive_index_at_long_wavelengths": 2.1, "electronic_permittivity": 4.42, "refractive_index_at_589_nm": 2.19, "refractive_index_at_589_nm_by_polarisation": {"at 6° from a": 2.17, "along b": 2.19, "nearly perpendicular to the ab plane": 2.21}, "birefringence_at_long_wavelengths": 0.038, "birefringence_at_589_nm": 0.042, "abbe_number": 17, "onset_of_direct_absorption_at_1_per_μm_eV": 4.0, "onset_above_band_gap_eV": 0.14, "onset_of_direct_absorption_at_10_per_μm_eV": 4.1, "direct_absorption_at_589_nm_per_μm": 0, "efficiency_of_an_ideal_solar_cell_0.5_μm_thick_by_direct_absorption_percent": 0.0}, "structure": {"cell": {"a": 8.072, "b": 11.291, "c": 11.055, "beta": 132.43}, "sites": [["Er", "4e", 0.2161, 0.0574, 0.3479], ["Er", "4e", 0.2613, 0.5732, 0.1809], ["Cr", "4e", 0.1348, 0.1724, 0.0018], ["Cr", "4e", 0.4034, 0.6905, 0.5392], ["O", "4e", 0.0326, 0.5491, 0.9038], ["O", "4e", 0.0558, 0.587, 0.6542], ["O", "4e", 0.0981, 0.1872, 0.4396], ["O", "4e", 0.1288, 0.1695, 0.1461], ["O", "4e", 0.2138, 0.619, 0.3632], ["O", "4e", 0.295, 0.7458, 0.6098], ["O", "4e", 0.3801, 0.1252, 0.0827], ["O", "4e", 0.3994, 0.0989, 0.8224], ["O", "4e", 0.4806, 0.0058, 0.6257], ["O", "4e", 0.4949, 0.1991, 0.4876], ["H", "4e", 0.0398, 0.1211, 0.6583], ["H", "4e", 0.4567, 0.5782, 0.8105]], "relaxed_in": "r²SCAN", "starting_structure": "a calculated one from the Materials Project"}, "ground_state": {"method": "r²SCAN", "program": "our DFT code", "energy_above_hull_meV_per_atom": 0, "magnetic_order_without_4f_moments": "none"}, "notes_on_the_results": {"notes": ["Every transition is moved up by 1.10 eV, which makes the least direct gap 3.87 eV, as in HSE06. That is also its band gap, to within 0.02 eV.", "The transition across r²SCAN's least direct gap, at Γ, is forbidden or nearly so: its Kane energy 2|p|²/m is under 0.01 eV. The first transition at that point whose mean Kane energy is 1 eV or more lies 0.44 eV higher.", "The polarisations' onsets lie close together: their spread, from where one reaches 1 per μm to where all do, is 0.03 eV.", "Up to 11 eV, the mean ε₂, smoothed by 0.1 eV, has peaks of 6.5 at 4.5 eV, 4.7 at 6.4 eV and 4.5 at 8.4 eV."]}, "run_times": {"this_property": ["Our DFT code, HSE06 single point with band energies (64 atoms, 16 k-points, bands at 5 k-points): 14 min on 32 vCPUs (Intel Xeon).", "Our DFT code, r²SCAN single point with independent-particle optics (64 atoms, 24 k-points, 473 bands, k·p interpolation between the k-points): 3.1 min on 16 vCPUs (Intel Xeon).", "Our DFT code, r²SCAN single point with independent-particle optics (64 atoms, 24 k-points, 1 k-point for the optics, 174 empty bands): 95 s on 16 vCPUs (Intel Xeon).", "Together these used 8.6 vCPU-hours."]}}